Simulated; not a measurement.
{"series": "The residual resistivity of NiAl (CsCl type) with Rh on sites of Ni", "what_changes": "their number", "about": "These values are gathered from the members' own records, and the series may have further members that aren't given here. A pair of members is compared in the methods that have both. The methods disagree on it if two put it in opposite orders, each by more than any stated margin, and it's otherwise too close to tell if one is within that margin. Signs are counted likewise. A percentage is null where the mean size is within the margin. Agreement between methods doesn't show that they're right.", "quantities": [{"quantity": "the residual resistivity, in µΩ·cm", "methods_and_checks": ["The Kubo–Greenwood formula on plane-wave DFT in VASP, with our own extrapolation from an added scattering rate η to none, in three random supercells of about 200 sites, with their atoms at rest after relaxations by a learned potential and then PBEsol. The cells' scatter leaves a value unsure by several per cent or more, in all the methods alike, so close members' order is unsure. We didn't calculate whether a crystal would hold so much disorder. We compared about 680 of our results with about 3 defects for each 100 sites, in PBEsol, with the dilute limit by another method and program, which they needn't match exactly. In hosts with ample carriers, about 530 defects with no spin gave a median of 0.99 times that limit, with four fifths between 0.78 and 1.22 times, and all between 0.3 and 2.5. Another 70 weak scatterers, whose limit is under 5 µΩ·cm, gave 0.8 to 2.3 times, and 34 that were run with spin 0.2 to 1.9. In semimetals and other hosts with few carriers, 46 gave 0.1 to 3.3 times. That leaves out the cases that we call unresolved and ten whose guests lay in another place, and no larger amount was compared. The functionals share these errors, so their spread is no bound on them. This method narrowly passed its lab check on crystals. r²SCAN (or PBEsol, for three with moments) was off by a factor of 1.32 on average, where our limit for passing is 1.35, against the measured residual resistivities of 21 crystals with 2 to 26% of vacancies or solutes. It gave 0.6 to 1.3 times the measured value, but 3.5 times for one nitride whose perfect crystal is unstable. It put in the right order all ten pairs that differ only in amount, and whose measured values differ by over 20%. None had interstitials or exchanged atoms, and none was of NiAl, TiN, Ru, Mo, Rh or Ir."], "members": [{"member": "2.8 for each 100 of all its sites, which is 6% of its Ni sites", "r²SCAN": 6.7, "PBEsol": 6.3, "LDA": 6.1}, {"member": "11.8 for each 100 of all its sites, which is 24% of its Ni sites", "r²SCAN": 22.1, "PBEsol": 21.7, "LDA": 21.8}], "agreement": {"margin": 2.0, "all methods": {"on_each_member's_sign": {"agree": 2, "disagree": 0}, "on_each_pair's_order": {"agree": 1, "disagree": 0}}, "PBEsol against r²SCAN": {"on_each_member's_sign": {"agree": 2, "disagree": 0}, "on_each_pair's_order": {"agree": 1, "disagree": 0}, "mean_difference": -0.4, "mean_absolute_difference_as_percent_of_the_mean_size": 2.8, "mean_absolute_difference_in_changes_between_members_as_percent_of_their_mean_size": 0.0}, "LDA against r²SCAN": {"on_each_member's_sign": {"agree": 2, "disagree": 0}, "on_each_pair's_order": {"agree": 1, "disagree": 0}, "mean_difference": -0.45, "mean_absolute_difference_as_percent_of_the_mean_size": 3.1, "mean_absolute_difference_in_changes_between_members_as_percent_of_their_mean_size": 1.9}}}]}